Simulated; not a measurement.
{"formula": "GaAlN2", "space_group": "I-42d", "property": "refractive index and optical absorption", "method": {"name": "r²SCAN by independent particles, moved to HSE06's gap, without excitons, local fields, phonons or spin–orbit coupling", "program": "dft", "known_error": "In our tests on 54 crystals with direct gaps over 1.2 eV, it missed the refractive index measured below the gap by 3% on average, while Abbe numbers were about a quarter too high, and absorption near the edge was often only half the measured."}, "notes": ["The remaining notes are on the crystal's structure and ground state.", "The gap in r²SCAN is typically 20 to 30% too narrow, by our tests."], "caution": "The crystal's structure or ground state is in some doubt; see the notes after the results.", "structure": {"cell": {"a": 4.432, "c": 8.871}, "sites": [["Ga", "4a", 0, 0, 0], ["Al", "4b", 0, 0, 0.5], ["N", "8d", 0.2626, 0.25, 0.125]], "relaxed_in": "r²SCAN", "starting_structure": "a calculated one from the Alexandria database"}, "values": {"refractive_index_at_long_wavelengths": 2.11, "electronic_permittivity": 4.47, "refractive_index_at_589_nm": 2.16, "birefringence_at_long_wavelengths": 0.007, "birefringence_at_589_nm": 0.008, "abbe_number": 34, "onset_of_direct_absorption_at_1_per_μm_eV": 4.26, "onset_above_band_gap_eV": 0.03, "onset_of_direct_absorption_at_10_per_μm_eV": 5.07, "direct_absorption_at_589_nm_per_μm": 0, "efficiency_of_an_ideal_solar_cell_0.5_μm_thick_by_direct_absorption_percent": 0.0}, "measured": ["Measured on Al0.5Ga0.5N (alloy, P63mc): electronic permittivity 4.4 (film, in the basal plane, infrared ellipsometry)."], "ground_state": {"method": "r²SCAN", "program": "dft", "energy_above_hull_meV_per_atom": 14, "magnetic_order": "none"}, "notes_on_the_results": {"notes": ["Every transition is moved up by 0.80 eV, which makes the least direct gap 4.23 eV, as in HSE06. That is also its band gap.", "The transition across r²SCAN's least direct gap, at Γ, is allowed: its Kane energy 2|p|²/m is 3.90 eV, as a mean over polarisations (0.00 across c and 12 along c). Another strong transition lies only 0.04 eV higher, and isn't counted.", "The polarisations' onsets lie close together: their spread, from where one reaches 1 per μm to where all do, is 0.03 eV.", "Up to 11 eV, the mean ε₂, smoothed, has a peak of 8.9 at 8.0 eV.", "The onsets share the error of HSE06's gap. In our tests on crystals other than halides to which it gave 4 to 6 eV, HSE06 missed 14 measured band gaps by 0.4 eV on average, nearly always too narrow, and 28 edges of absorption by as much, either way.", "The remaining notes are on the crystal's structure and ground state.", "Another structure of this formula, one from the Materials Project in space group P3m1, lies 6 meV per atom below the crystal."]}, "run_times": {"this_property": ["HSE06 single point with band energies (8 atoms, 75 k-points, bands at 1 k-point): 11 s on 16 vCPUs (AMD EPYC).", "r²SCAN single point with independent-particle optics, 2 runs (8 atoms, 200 k-points): 7 s (1 k-point for the optics, 13 empty bands) and 59 s (22 empty bands) on 4 vCPUs (AMD EPYC).", "Together these used 7.3 vCPU-minutes."]}}